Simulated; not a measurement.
{"series": "Pb through sheets with O in place of one chalcogen of the upper face", "what_changes": "the sheet", "about": "These values are gathered from the members' own records, and the series may have further members that aren't given here. A pair of members is compared in the methods that have both. The methods disagree on it if two put it in opposite orders, each by more than any stated margin, and it's otherwise too close to tell if one is within that margin. Signs are counted likewise. A percentage is null where the mean size is within the margin. Agreement between methods doesn't show that they're right.", "quantities": [{"quantity": "the barrier for one neutral atom to pass through, from where it lands on the upper face (0 where it falls into the opening; a low one can hide a deep trap, as it leaves out the energy to get away), in eV", "methods_and_checks": ["Plane-wave PAW DFT in our DFT code, on a neutral, free-standing sheet. r²SCAN+rVV10 (in TaS₂ and NbS₂, rev-vdW-DF2) relaxed the minima and paths, which the learned potential PET-MAD-S 1.6 proposed, and the other functionals are single points at its structures. The barriers are unchecked, as we found no measured one for a metal's passage through a known opening. Against related measurements, mostly on supported sheets or bulk crystals, r²SCAN+rVV10 missed two of our marks. Taking a top under the free atom's energy plus 0.3 eV as passable, it gave 4 of 5 reported outcomes (3 of them inferred with DFT's help), but not the only one that was blocked, Au at bilayer silica. For K on graphene it gave a binding 46% (0.46 eV) stronger, and a height just over 7% lower, than those on graphite, against marks of 25% and 7%. It met our marks on 6 bond lengths in graphene's holes (1.2% off on average; 4 are EXAFS fits of N-doped carbon powders) and on adatoms' sites and magnetism (5 of 6 right, but not Co's site). The search can miss a lower path or minimum. A second one, with other random starts and twice the effort, moved 5 of 58 random cases' barriers by over 0.1 eV: one down by 0.4 eV (53%), and four up by 8 to 14%. Another learned potential led DFT to a barrier over 0.1 eV lower in 2 of 27 (by 4 to 5%), and to such a deeper minimum in 1 of 28 (by 7% of its binding). Cells about twice as large moved 10 barriers by 0.05 eV on average (1.5% of their mean, but 45% of the smallest), and their binding energies by up to 7%, though the cases that depend most on the k-mesh weren't among them. In 4 cases VASP, on the same structures, differed by up to 0.02 eV in the barrier (at most 8%) and up to 0.13 eV in the binding energy (29% of that one)."]}, {"quantity": "the atom's binding energy in the deepest minimum that was found at the opening with the sheet's atoms in their places, from the free atom (positive where it binds), in eV", "methods_and_checks": ["Plane-wave PAW DFT in our DFT code, on a neutral, free-standing sheet. r²SCAN+rVV10 (in TaS₂ and NbS₂, rev-vdW-DF2) relaxed the minima and paths, which the learned potential PET-MAD-S 1.6 proposed, and the other functionals are single points at its structures. The barriers are unchecked, as we found no measured one for a metal's passage through a known opening. Against related measurements, mostly on supported sheets or bulk crystals, r²SCAN+rVV10 missed two of our marks. Taking a top under the free atom's energy plus 0.3 eV as passable, it gave 4 of 5 reported outcomes (3 of them inferred with DFT's help), but not the only one that was blocked, Au at bilayer silica. For K on graphene it gave a binding 46% (0.46 eV) stronger, and a height just over 7% lower, than those on graphite, against marks of 25% and 7%. It met our marks on 6 bond lengths in graphene's holes (1.2% off on average; 4 are EXAFS fits of N-doped carbon powders) and on adatoms' sites and magnetism (5 of 6 right, but not Co's site). The search can miss a lower path or minimum. A second one, with other random starts and twice the effort, moved 5 of 58 random cases' barriers by over 0.1 eV: one down by 0.4 eV (53%), and four up by 8 to 14%. Another learned potential led DFT to a barrier over 0.1 eV lower in 2 of 27 (by 4 to 5%), and to such a deeper minimum in 1 of 28 (by 7% of its binding). Cells about twice as large moved 10 barriers by 0.05 eV on average (1.5% of their mean, but 45% of the smallest), and their binding energies by up to 7%, though the cases that depend most on the k-mesh weren't among them. In 4 cases VASP, on the same structures, differed by up to 0.02 eV in the barrier (at most 8%) and up to 0.13 eV in the binding energy (29% of that one)."], "members": [{"member": "monolayer 1H-MoSe₂", "r²SCAN+rVV10": 1.36, "HSE06+rVV10": 1.37, "rev-vdW-DF2": 1.39, "RPBE": 0.6}, {"member": "monolayer 1H-MoS₂", "r²SCAN+rVV10": 1.31, "HSE06+rVV10": 1.27, "rev-vdW-DF2": 1.37, "RPBE": 0.58}, {"member": "monolayer 1H-MoTe₂", "note": "The program couldn't confirm that the top is a first-order saddle.", "r²SCAN+rVV10": 1.47, "HSE06+rVV10": 1.8, "rev-vdW-DF2": 1.41, "RPBE": 0.55}, {"member": "monolayer 1H-TaS₂", "rev-vdW-DF2": 3.81, "r²SCAN+rVV10": 3.64, "RPBE": 2.98}, {"member": "monolayer 1H-WSe₂", "r²SCAN+rVV10": 1.09, "HSE06+rVV10": 1.11, "rev-vdW-DF2": 1.11, "RPBE": 0.35}, {"member": "monolayer 1H-WS₂", "r²SCAN+rVV10": 1.03, "HSE06+rVV10": 1.0, "rev-vdW-DF2": 1.07, "RPBE": 0.31}], "agreement": {"margin": 0.1, "all methods": {"on_each_member's_sign": {"agree": 6, "disagree": 0}, "on_each_pair's_order": {"agree": 11, "disagree": 0, "too_close_to_tell": 4}}, "rev-vdW-DF2 against r²SCAN+rVV10": {"on_each_member's_sign": {"agree": 6, "disagree": 0}, "on_each_pair's_order": {"agree": 11, "disagree": 0, "too_close_to_tell": 4}, "mean_difference": 0.0433, "mean_absolute_difference_as_percent_of_the_mean_size": 3.8, "mean_absolute_difference_in_changes_between_members_as_percent_of_their_mean_size": 9.0}, "RPBE against r²SCAN+rVV10": {"on_each_member's_sign": {"agree": 6, "disagree": 0}, "on_each_pair's_order": {"agree": 11, "disagree": 0, "too_close_to_tell": 4}, "mean_difference": -0.755, "mean_absolute_difference_as_percent_of_the_mean_size": 45.8, "mean_absolute_difference_in_changes_between_members_as_percent_of_their_mean_size": 10.0}, "HSE06+rVV10 against r²SCAN+rVV10": {"on_each_member's_sign": {"agree": 5, "disagree": 0}, "on_each_pair's_order": {"agree": 8, "disagree": 0, "too_close_to_tell": 2}, "mean_difference": 0.058, "mean_absolute_difference_as_percent_of_the_mean_size": 6.9, "mean_absolute_difference_in_changes_between_members_as_percent_of_their_mean_size": 68.7}}}]}